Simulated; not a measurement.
{"formula": "MgZr2F10", "space_group": "C2/c", "property": "relaxed structure and formation energy", "method": {"name": "r²SCAN", "program": "dft", "known_error": "On oxides and halides in our tests, it missed measured formation enthalpies by 0.07 eV per atom and volumes by 1% on average. Its competing phases and elements may have used any of our builds. Put on one zero, their energies agreed within 0.13 meV per atom in nine of ten, but about one magnetic run in fifty ended in another state."}, "notes": ["A learned potential took the relaxation's first steps, and DFT finished it. No distortion of lower symmetry was looked for, except any that an order of spins or orbitals brings, so the crystal may be unstable against one.", "The hull is built from a list of measured and predicted phases of these elements, in the same method. Most of those were relaxed by a learned potential and then loosely by DFT, which in a few left the potential's cell as it was.", "In our tests the cohesive energies of 22 transition metals missed by 0.4 eV per atom on average, and a compound carries its elements' errors in proportion.", "A label such as F1 counts that element's sites, in the structure's order.", "The formation energy is relative to hcp Mg, ω-Zr (lower in r²SCAN than its usual form) and F₂ molecules.", "Our list of phases has no other structure of this formula, so none was compared.", "The gap of a halide in r²SCAN is typically 25 to 35% too narrow, by our tests."], "structure": {"cell": {"a": 5.231, "b": 15.962, "c": 8.64, "beta": 107.22}, "sites": [["Mg", "4e", 0, 0.0581, 0.25], ["Zr", "8f", 0.1744, 0.353, 0.0574], ["F", "4e", 0, 0.3384, 0.25], ["F", "4e", 0, 0.8162, 0.25], ["F", "8f", 0.0898, 0.2237, 0.0562], ["F", "8f", 0.1707, 0.0727, 0.0814], ["F", "8f", 0.1826, 0.3712, 0.6022], ["F", "8f", 0.2394, 0.4637, 0.1743]], "relaxed_in": "r²SCAN", "before_relaxation": {"source": "a guess, made by putting other elements into another crystal's structure, and relaxing or resizing it with learned potentials", "space_group": "C2/c", "cell": {"a": 5.286, "b": 16.019, "c": 8.478, "beta": 106.86}, "sites": [["Mg", "4e", 0, 0.0552, 0.25], ["Zr", "8f", 0.1747, 0.3525, 0.057], ["F", "4e", 0, 0.3357, 0.25], ["F", "4e", 0, 0.8152, 0.25], ["F", "8f", 0.0972, 0.2231, 0.0614], ["F", "8f", 0.1607, 0.0716, 0.0763], ["F", "8f", 0.1777, 0.3729, 0.6028], ["F", "8f", 0.2383, 0.4617, 0.1805]]}}, "values": {"formation_energy_eV_per_atom": -3.956, "energy_above_hull_meV_per_atom": 43, "cohesive_energy_eV_per_atom": 5.64, "band_gap_eV": 6.68, "gap_is_direct": true, "least_direct_gap_eV": 6.68, "density_g_per_cm3": 3.82, "volume_Å3_per_atom": 13.25, "magnetic_order": "none", "dimensions_of_bonding": 3, "is_polar": false, "nearest_neighbours_Å": {"Mg–F": 1.93, "Zr–F": 1.99}, "neighbours": {"Mg": "6 F (2 at 1.93, 2 at 2.01 and 2 at 2.10 Å)", "Zr": "7 F at 1.99 to 2.17 Å", "F1 and F2": "2 Zr at 2.08 to 2.13 Å (147 to 168° apart)", "F3": "2 Zr at 2.11 and 2.17 Å (114° apart)", "F4, F5 and F6": "1 Mg at 1.93 to 2.10 Å and 1 Zr at 1.99 to 2.02 Å"}, "shortest_distances_of_other_pairs_Å": {"Zr–Zr": 3.59, "Mg–Zr": 3.83}, "lowest_mixture_of_other_formulas": [{"formula": "MgZrF6", "space_group": "Fm-3m", "share_of_atoms": 0.615, "formation_energy_eV_per_atom": -3.969, "structure_is_from": "the Materials Project"}, {"formula": "ZrF4", "space_group": "P2_1/c", "share_of_atoms": 0.385, "formation_energy_eV_per_atom": -4.045, "structure_is_from": "the Materials Project"}], "energy_above_that_mixture_meV_per_atom": 43}, "notes_on_the_results": {"notes": ["Through its 6 F, Mg shares corners with 6 Zr. Through its 7 F, Zr shares an edge with 1 Zr, and corners with 3 Mg and 2 Zr.", "The relaxed crystal is itself among the listed phases, one built by analogy with a form of BaZr₂F₁₀.", "No moments survive from a start with parallel spins.", "The band gap is direct, at Γ. The valence bands are as high at a point near k = (0.25, 0, −0.14), to within 0.01 eV. Here k is in the reciprocal axes of the conventional cell."]}, "run_times": {"relaxation_and_ground_state": ["The learned potential PET-MAD, first guess at the structure, which DFT may not use (26 atoms): 14 s on 4 vCPUs (Intel Xeon).", "r²SCAN single point (26 atoms, 24 k-points, spin-polarised): 20 s on 4 vCPUs (AMD EPYC).", "r²SCAN single point (26 atoms, 160 k-points): 12 s on 16 vCPUs (AMD EPYC).", "r²SCAN relaxation (26 atoms, 24 k-points, 5 steps): 8 s on 16 vCPUs (AMD EPYC).", "r²SCAN single point with band energies, 2 runs (26 atoms, 24 k-points): 8 s (bands at 25 k-points) and 14 s (bands at 73 k-points) on 16 vCPUs (AMD EPYC).", "Together these used 13 vCPU-minutes."]}}